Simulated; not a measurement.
{"formula": "AgHg2AlTe4", "space_group": "I-42m", "property": "point defect", "of": {"defect": "Hg on Ag's site"}, "method": {"name": "HSE06 supercell at one k-point, with the atoms held where r²SCAN+rVV10 left them after a search in PBEsol, and corrected for its size", "program": "VASP 6.6.1, with our DFT code for the band gap and the permittivities, and pydefect 0.10.1 for the correction", "known_error": "This sort of defect wasn't checked systematically, but donors' levels deeper than 0.1 eV were 0.3 eV from measured ones on average, and anion vacancies' 0.5 eV."}, "notes": ["Charges from +1 to −1 were calculated, in a supercell of 48 atoms whose images lie 11.9 Å apart. There, at one mean-value k-point, away from Γ, VASP relaxed eleven defect structures with PBEsol, and then, with r²SCAN+rVV10, the best at each charge that the defect held. A relaxation stops, often at its first step in the second functional, once it is predicted to gain under 4 meV more in the first or 8 meV in the second, and that gain is counted. One that runs out of steps may have up to 50 meV left. The size correction (after Kumagai and Oba) uses a static permittivity of 14.5 to 18.3 by axis.", "Only the nearest neighbours are listed, so longer bonds may be left out.", "A shallow level's depth isn't the hybrid's own, since the model takes its mass and permittivity from the study in r²SCAN.", "The remaining notes are on the crystal's structure and ground state.", "The ground state's two gaps alone don't show whether spin–orbit coupling has inverted the bands.", "r²SCAN+rVV10 puts Cu's and Ag's filled d levels too high, so such a compound's gap is typically 0.6 to 1.1 eV too narrow, and can close.", "With spin–orbit coupling a gap in r²SCAN+rVV10 is usually too narrow, unless the bands are inverted, so it needn't be nearer the real one than the gap without."], "structure": {"cell": {"a": 6.433, "c": 12.531}, "sites": [["Ag", "2a", 0, 0, 0], ["Hg", "4d", 0, 0.5, 0.25], ["Al", "2b", 0, 0, 0.5], ["Te", "8i", 0.2401, 0.2401, 0.3834]], "relaxed_in": "r²SCAN+rVV10", "starting_structure": "a calculated one from the Alexandria database"}, "values": {"host_band_gap_eV": 0.97, "stable_charges": [1, 0], "transition_levels": [{"charges": "+1/0", "above_valence_band_eV": 0.97, "below_conduction_band_eV": 0.0, "kind": "shallow donor"}]}, "ground_state": {"method": "r²SCAN+rVV10", "program": "our DFT code", "energy_above_hull_meV_per_atom": 2, "magnetic_order": "none"}, "notes_on_the_results": {"notes": ["VASP then ran HSE06 on two of the defect's structures and on the perfect cell, with the atoms held. Those are the states that were stable in r²SCAN or might become so, and the hybrid hasn't tested any other charge. The valence-band top is the perfect cell's highest level, moved by r²SCAN's step from its k-point to the true top, and the gap of 1.0 eV is HSE06's by our DFT code. These values leave out spin–orbit coupling, which narrows the ground state's gap by 0.21 eV.", "As the Fermi level rises through the gap, the defect's charge goes from +1 to 0. (+1/0) is shallow: no deeper state of its electron was found, and a hydrogen-like model with a calculated band mass of 0.084 free-electron masses binds it by under 0.01 eV. No negative state was found to be stable in the gap.", "Counting from the valence-band top, the study from r²SCAN+rVV10's energies, in the same gap, has (+1/0) shallow, under 0.01 eV from the conduction-band bottom by a hydrogen-like model.", "At a charge of +1, it has 4 Te at 2.85 Å, where Ag had 4 Te at 2.78 Å.", "At a charge of −1 the extra electrons spread widely from each of the search's usual starting structures that settled in PBEsol, whose conduction band lies too low. So four distorted starting structures were relaxed again at a k-point where that band lies 0.42 eV higher. The lowest structure that kept those electrons localised was relaxed in r²SCAN+rVV10 at the usual k-point, and kept them there too."]}, "run_times": {"this_property": ["Our DFT code, r²SCAN single point, 2 runs (8 atoms): 5 s (32 k-points) and 15 s (147 k-points) on 4 vCPUs (AMD EPYC).", "Our DFT code, r²SCAN single point with band energies, 3 runs (8 atoms): from 11 s (75 k-points, bands at 4 k-points) to 24 s (5×5×5 k-mesh, bands at 61 k-points) on 4 vCPUs (AMD EPYC), summing to 50 s.", "Our DFT code, HSE06 single point with band energies (8 atoms, 75 k-points, bands at 2 k-points): 68 s on 16 vCPUs (AMD EPYC).", "Our DFT code, HSE06 single point (8 atoms, 75 k-points): 53 s on 16 vCPUs (AMD EPYC).", "Our DFT code, r²SCAN DFPT Γ-point phonons, permittivity and Born charges with their ground state (8 atoms, 147 k-points, further k-points of its own for the field's response): 84 s on 16 vCPUs (AMD EPYC).", "pydefect, finite-size charge corrections, 12 runs: 2 to 4 s each on 4 vCPUs (AMD EPYC), summing to 29 s.", "Its runs, timed or not, include those on the perfect crystal, and the semilocal search for the defect's structures."]}}